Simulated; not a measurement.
{"formula": "HfRuGe", "space_group": "P-62m", "property": "Raman spectrum", "method": {"name": "harmonic modes at Γ, from force constants by perturbation theory in r²SCAN", "program": "The DFT code, with our own scripts for the modes and their symmetries", "known_error": "In our tests on 8 metals, half of 23 measured Raman lines were met within 2.1%, but three were 13 to 15% off."}, "notes": ["Only a few kinds of bond are examined in naming a mode's motion, so it may also stretch others.", "The lines' areas aren't calculated.", "The k-points can move a metal's low modes far: in our tests a denser mesh raised one by half in one metal, and made a large imaginary one real in another.", "The values leave out spin–orbit coupling.", "The remaining notes are on the crystal's structure and ground state.", "A real form can lie above another if it is made at high pressure or temperature. DFT can also misrank two forms, as r²SCAN puts rutile above anatase, and hcp Co above bcc."], "caution": "Some of these results are doubtful; see the notes after them.", "values": {"lines_allowed_by_symmetry": 10, "strongest_line_cm-1": null, "strongest_line_percent_of_area": null, "strongest_line_efficiency_1e-9_per_cm_per_sr": null, "total_efficiency_1e-9_per_cm_per_sr": null, "lines": [{"frequency_cm-1": 86, "symmetry": "E′", "kinetic_energy_and_motion": "Hf 74%, Ge 22%"}, {"frequency_cm-1": 110, "symmetry": "A1′", "kinetic_energy_and_motion": "Hf 100%"}, {"frequency_cm-1": 116, "symmetry": "E″", "kinetic_energy_and_motion": "Hf 100%"}, {"frequency_cm-1": 141, "symmetry": "E″", "kinetic_energy_and_motion": "Ru 100%"}, {"frequency_cm-1": 143, "symmetry": "E′", "kinetic_energy_and_motion": "Ru 51%, Hf 46%"}, {"frequency_cm-1": 182, "symmetry": "E′", "kinetic_energy_and_motion": "Ru 50%, Ge 45%"}, {"frequency_cm-1": 238, "symmetry": "E′", "kinetic_energy_and_motion": "Ge 80%; stretches Ru–Ge"}, {"frequency_cm-1": 240, "symmetry": "A1′", "kinetic_energy_and_motion": "Ru 100%; stretches Ru–Ge"}, {"frequency_cm-1": 256, "symmetry": "E′", "kinetic_energy_and_motion": "Ge 74%, Ru 19%; stretches Ru–Ge"}, {"frequency_cm-1": 267, "symmetry": "E′", "kinetic_energy_and_motion": "Ge 55%, Ru 42%; stretches Ru–Ge"}], "optical_modes_by_where_symmetry_allows_them": {"Raman": "2A1′ + 2E″", "infrared": "3A2″", "Raman and infrared": "6E′", "neither Raman nor infrared": "A1″ + 2A2′"}}, "structure": {"cell": {"a": 6.712, "c": 3.735}, "sites": [["Hf", "3f", 0.4143, 0, 0], ["Ru", "3g", 0.7539, 0, 0.5], ["Ge", "1a", 0, 0, 0], ["Ge", "2d", "1/3", "2/3", 0.5]], "relaxed_in": "r²SCAN", "starting_structure": "a calculated one from the Materials Project"}, "ground_state": {"method": "r²SCAN", "program": "dft", "energy_above_hull_meV_per_atom": 20, "magnetic_order": "none"}, "notes_on_the_results": {"notes": ["In r²SCAN the crystal has no gap, so any laser would be in resonance.", "Its harmonic spectrum, by frozen waves, has a mode of 83i cm⁻¹ at L, so the crystal may distort at 0 K, and all of this is for the undistorted structure.", "The remaining notes are on the crystal's structure and ground state.", "The crystal lies 20 meV per atom above another structure of this formula, one built by analogy with a form of ZrRuGe, in space group Ima2."]}, "run_times": {"this_property": ["r²SCAN DFPT Γ-point phonons with their ground state (9 atoms, 832 k-points): 22 min on 16 vCPUs (AMD EPYC)."]}}